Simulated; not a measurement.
{"material": "amorphous Ga₀.₈Al₀.₂O₁.₅ on 4H-SiC", "family": "amorphous insulators on GaN and silicon carbide", "design": {"channel": "4H-SiC", "host": "Ga", "guest": "Al", "share": 0.2, "nitrogen": 0}, "what": "one periodic stack of amorphous Ga₀.₈Al₀.₂O₁.₅ and 4H-SiC(0001), with two interfaces", "formula": "Al9Ga37C120H24O81Si120", "method": "Quenched from the melt with the learned potential PET-MAD, and partly relaxed in r²SCAN with the channel's inner planes held. The barriers use this stack's line-up, HSE06 edges for the channel, and dielectric-dependent PBE0 edges for the vibrating glass. The channel is two mirrored halves, whose backs are capped with hydrogen and face each other across a gap.", "check_against_measurements": {"summary": "Barriers for holes were compared with 18 photoemission values from three groups, mostly of simple oxides on GaN. A change of insulator within one group's values was 0.63 eV off, against 1.03 eV for predicting no change, but among the metal oxides alone it was hardly better than predicting no change. Barriers for electrons failed the same check (1.6 eV off, no better than no change), and oxynitrides, the interface's own dipole and the other properties are unchecked.", "properties": {"barrier for holes": {"bar": "missed, with an error in a change of 0.63 eV, where 0.5 was allowed and predicting no change gives 1.03", "least_change_taken_as_resolved": "0.65 eV"}}, "failed": {"barrier for electrons": "an error in a change of 1.63 eV, against a bar of 0.50 and 1.60 for predicting no change"}}, "known_limit": "Against 12 measured cases on GaN and SiC, ten of this method's conduction edges were within about 0.8 eV, as often high as low. MgO's was about 3 eV too low, and that of an oxide of Al and Ti 1.5 eV too high. So a change in the barrier for electrons between insulators was no better than predicting none.", "caveats": ["By our own rule, a cell is partly crystallised if its cations' strongest Bragg peak is over half a perfect crystal's. Glassy ones have 0.15 to 0.4 of it, and some lie between.", "The hybrid's gaps of these glasses can miss those of real films by about 2 eV either way. Silica's is 9.9 eV against a measured 8.9 (Afanas'ev and Stesmans, 2000), and MgO's barriers on GaN are 2.3 eV for holes and 0.1 for electrons, against a measured 1.2 and 2.8 (Supardan and colleagues, 2019)."], "quench_ps": 14.1, "partly_crystallised": false, "strongest_bragg_peak_of_the_cations": 0.237, "barriers_ev": {"electrons": -1.364, "holes": 3.238}, "r2scan_gap_at_one_k_point_ev": 1.112, "largest_force_left_ev_angstrom": 0.383, "structure_from_learned_potential": {"lattice_angstrom": [[9.228, 5.328, 0.0], [-9.228, 5.328, 0.0], [0.0, 0.0, 45.092]], "sites_fractional": [["Si", 0.9937, 0.4992, 0.608], ["Si", 0.1613, 0.835, 0.609], ["Si", 0.9949, 0.0003, 0.6093], ["Si", 0.1636, 0.3353, 0.6091], ["Si", 0.3284, 0.6659, 0.6071], ["Si", 0.329, 0.1684, 0.6081], ["Si", 0.4964, 0.5048, 0.6089], ["Si", 0.6596, 0.8323, 0.6079], ["Si", 0.495, 0.0021, 0.607], ["Si", 0.6646, 0.3328, 0.6082], ["Si", 0.8261, 0.6646, 0.6096], ["Si", 0.8295, 0.1702, 0.6077], ["C", 0.1618, 0.667, 0.5945], ["C", 0.3282, 0.0008, 0.5937], ["C", 0.1613, 0.167, 0.5946], ["C", 0.3305, 0.5003, 0.5936], ["C", 0.4953, 0.8334, 0.5938], ["C", 0.4987, 0.3369, 0.595], ["C", 0.6628, 0.6685, 0.594], ["C", 0.8279, 0.0009, 0.5948], ["C", 0.6641, 0.1682, 0.5934], ["C", 0.8295, 0.5004, 0.594], ["C", 0.9938, 0.8329, 0.595], ["C", 0.9965, 0.3339, 0.5939], ["Si", 0.1656, 0.6666, 0.5524], ["Si", 0.332, 1.0, 0.5522], ["Si", 0.1655, 0.1666, 0.5526], ["Si", 0.333, 0.4997, 0.5521], ["Si", 0.4992, 0.833, 0.552], ["Si", 0.5, 0.3344, 0.5526], ["Si", 0.6661, 0.667, 0.5523], ["Si", 0.8325, 0.0001, 0.5524], ["Si", 0.6666, 0.1674, 0.5519], ["Si", 0.8327, 0.5002, 0.5523], ["Si", 0.9988, 0.8332, 0.5528], ["Si", 0.9995, 0.3333, 0.5522], ["C", 0.1667, 0.5, 0.5381], ["C", 0.3333, 0.8333, 0.5381], ["C", 0.1667, 1.0, 0.5381], ["C", 0.3333, 0.3333, 0.5381], ["C", 0.5, 0.6667, 0.5381], ["C", 0.5, 0.1667, 0.5381], ["C", 0.6667, 0.5, 0.5381], ["C", 0.8333, 0.8333, 0.5381], ["C", 0.6667, 1.0, 0.5381], ["C", 0.8333, 0.3333, 0.5381], ["C", 0.0, 0.6667, 0.5381], ["C", 0.0, 0.1667, 0.5381], ["Si", 0.1667, 0.5, 0.4961], ["Si", 0.3333, 0.8333, 0.4961], ["Si", 0.1667, 1.0, 0.4961], ["Si", 0.3333, 0.3333, 0.4961], ["Si", 0.5, 0.6667, 0.4961], ["Si", 0.5, 0.1667, 0.4961], ["Si", 0.6667, 0.5, 0.4961], ["Si", 0.8333, 0.8333, 0.4961], ["Si", 0.6667, 1.0, 0.4961], ["Si", 0.8333, 0.3333, 0.4961], ["Si", 0.0, 0.6667, 0.4961], ["Si", 0.0, 0.1667, 0.4961], ["C", 0.1667, 0.6667, 0.4821], ["C", 0.3333, 0.0, 0.4821], ["C", 0.1667, 0.1667, 0.4821], ["C", 0.3333, 0.5, 0.4821], ["C", 0.5, 0.8333, 0.4821], ["C", 0.5, 0.3333, 0.4821], ["C", 0.6667, 0.6667, 0.4821], ["C", 0.8333, 0.0, 0.4821], ["C", 0.6667, 0.1667, 0.4821], ["C", 0.8333, 0.5, 0.4821], ["C", 0.0, 0.8333, 0.4821], ["C", 0.0, 0.3333, 0.4821], ["Si", 0.1667, 0.6667, 0.4402], ["Si", 0.3333, 0.0, 0.4402], ["Si", 0.1667, 0.1667, 0.4402], ["Si", 0.3333, 0.5, 0.4402], ["Si", 0.5, 0.8333, 0.4402], ["Si", 0.5, 0.3333, 0.4402], ["Si", 0.6667, 0.6667, 0.4402], ["Si", 0.8333, 0.0, 0.4402], ["Si", 0.6667, 0.1667, 0.4402], ["Si", 0.8333, 0.5, 0.4402], ["Si", 0.0, 0.8333, 0.4402], ["Si", 0.0, 0.3333, 0.4402], ["C", 1.0, 0.5, 0.4264], ["C", 0.1667, 0.8333, 0.4264], ["C", 0.0, 0.0, 0.4264], ["C", 0.1667, 0.3333, 0.4264], ["C", 0.3333, 0.6667, 0.4264], ["C", 0.3333, 0.1667, 0.4264], ["C", 0.5, 0.5, 0.4264], ["C", 0.6667, 0.8333, 0.4264], ["C", 0.5, 1.0, 0.4264], ["C", 0.6667, 0.3333, 0.4264], ["C", 0.8333, 0.6667, 0.4264], ["C", 0.8333, 0.1667, 0.4264], ["Si", 1.0, 0.5, 0.3844], ["Si", 0.1667, 0.8333, 0.3844], ["Si", 0.0, 0.0, 0.3844], ["Si", 0.1667, 0.3333, 0.3844], ["Si", 0.3333, 0.6667, 0.3844], ["Si", 0.3333, 0.1667, 0.3844], ["Si", 0.5, 0.5, 0.3844], ["Si", 0.6667, 0.8333, 0.3844], ["Si", 0.5, 1.0, 0.3844], ["Si", 0.6667, 0.3333, 0.3844], ["Si", 0.8333, 0.6667, 0.3844], ["Si", 0.8333, 0.1667, 0.3844], ["C", 0.1667, 0.6667, 0.3704], ["C", 0.3333, 0.0, 0.3704], ["C", 0.1667, 0.1667, 0.3704], ["C", 0.3333, 0.5, 0.3704], ["C", 0.5, 0.8333, 0.3704], ["C", 0.5, 0.3333, 0.3704], ["C", 0.6667, 0.6667, 0.3704], ["C", 0.8333, 0.0, 0.3704], ["C", 0.6667, 0.1667, 0.3704], ["C", 0.8333, 0.5, 0.3704], ["C", 0.0, 0.8333, 0.3704], ["C", 0.0, 0.3333, 0.3704], ["H", 0.1667, 0.6667, 0.3467], ["H", 0.3333, 0.0, 0.3467], ["H", 0.1667, 0.1667, 0.3467], ["H", 0.3333, 0.5, 0.3467], ["H", 0.5, 0.8333, 0.3467], ["H", 0.5, 0.3333, 0.3467], ["H", 0.6667, 0.6667, 0.3467], ["H", 0.8333, 0.0, 0.3467], ["H", 0.6667, 0.1667, 0.3467], ["H", 0.8333, 0.5, 0.3467], ["H", 0.0, 0.8333, 0.3467], ["H", 0.0, 0.3333, 0.3467], ["Si", 0.0056, 0.5057, 0.0002], ["Si", 0.1726, 0.8392, 0.9995], ["Si", 0.0056, 0.0056, 0.0008], ["Si", 0.1703, 0.3391, 0.0006], ["Si", 0.3366, 0.6702, 0.0001], ["Si", 0.3399, 0.1713, 0.0004], ["Si", 0.5043, 0.5032, 0.9993], ["Si", 0.6673, 0.8352, 0.9996], ["Si", 0.5069, 0.0048, 0.999], ["Si", 0.675, 0.3376, 0.9992], ["Si", 0.8387, 0.6746, 0.9989], ["Si", 0.8377, 0.1694, 1.0], ["C", 0.1709, 0.6712, 0.0137], ["C", 0.3391, 0.0034, 0.0136], ["C", 0.1707, 0.1717, 0.014], ["C", 0.3367, 0.5034, 0.014], ["C", 0.5023, 0.8358, 0.014], ["C", 0.507, 0.338, 0.0135], ["C", 0.6706, 0.6707, 0.0135], ["C", 0.8359, 0.0019, 0.0134], ["C", 0.6723, 0.1701, 0.014], ["C", 0.839, 0.5071, 0.0133], ["C", 0.0051, 0.839, 0.0139], ["C", 0.0021, 0.3364, 0.0141], ["Si", 0.1674, 0.6675, 0.0556], ["Si", 0.3345, 0.0004, 0.0554], ["Si", 0.1673, 0.1675, 0.0559], ["Si", 0.334, 0.5006, 0.0557], ["Si", 0.5002, 0.8337, 0.0556], ["Si", 0.5016, 0.3343, 0.0554], ["Si", 0.6673, 0.6673, 0.0554], ["Si", 0.8333, 0.0, 0.0556], ["Si", 0.6676, 0.1672, 0.0556], ["Si", 0.8341, 0.5013, 0.0553], ["Si", 0.0007, 0.8341, 0.0557], ["Si", 0.9998, 0.3337, 0.0558], ["C", 0.1667, 0.5, 0.0697], ["C", 0.3333, 0.8333, 0.0697], ["C", 0.1667, 1.0, 0.0697], ["C", 0.3333, 0.3333, 0.0697], ["C", 0.5, 0.6667, 0.0697], ["C", 0.5, 0.1667, 0.0697], ["C", 0.6667, 0.5, 0.0697], ["C", 0.8333, 0.8333, 0.0697], ["C", 0.6667, 1.0, 0.0697], ["C", 0.8333, 0.3333, 0.0697], ["C", 0.0, 0.6667, 0.0697], ["C", 0.0, 0.1667, 0.0697], ["Si", 0.1667, 0.5, 0.1117], ["Si", 0.3333, 0.8333, 0.1117], ["Si", 0.1667, 1.0, 0.1117], ["Si", 0.3333, 0.3333, 0.1117], ["Si", 0.5, 0.6667, 0.1117], ["Si", 0.5, 0.1667, 0.1117], ["Si", 0.6667, 0.5, 0.1117], ["Si", 0.8333, 0.8333, 0.1117], ["Si", 0.6667, 1.0, 0.1117], ["Si", 0.8333, 0.3333, 0.1117], ["Si", 0.0, 0.6667, 0.1117], ["Si", 0.0, 0.1667, 0.1117], ["C", 0.1667, 0.6667, 0.1257], ["C", 0.3333, 0.0, 0.1257], ["C", 0.1667, 0.1667, 0.1257], ["C", 0.3333, 0.5, 0.1257], ["C", 0.5, 0.8333, 0.1257], ["C", 0.5, 0.3333, 0.1257], ["C", 0.6667, 0.6667, 0.1257], ["C", 0.8333, 0.0, 0.1257], ["C", 0.6667, 0.1667, 0.1257], ["C", 0.8333, 0.5, 0.1257], ["C", 0.0, 0.8333, 0.1257], ["C", 0.0, 0.3333, 0.1257], ["Si", 0.1667, 0.6667, 0.1675], ["Si", 0.3333, 0.0, 0.1675], ["Si", 0.1667, 0.1667, 0.1675], ["Si", 0.3333, 0.5, 0.1675], ["Si", 0.5, 0.8333, 0.1675], ["Si", 0.5, 0.3333, 0.1675], ["Si", 0.6667, 0.6667, 0.1675], ["Si", 0.8333, 0.0, 0.1675], ["Si", 0.6667, 0.1667, 0.1675], ["Si", 0.8333, 0.5, 0.1675], ["Si", 0.0, 0.8333, 0.1675], ["Si", 0.0, 0.3333, 0.1675], ["C", 1.0, 0.5, 0.1814], ["C", 0.1667, 0.8333, 0.1814], ["C", 0.0, 0.0, 0.1814], ["C", 0.1667, 0.3333, 0.1814], ["C", 0.3333, 0.6667, 0.1814], ["C", 0.3333, 0.1667, 0.1814], ["C", 0.5, 0.5, 0.1814], ["C", 0.6667, 0.8333, 0.1814], ["C", 0.5, 1.0, 0.1814], ["C", 0.6667, 0.3333, 0.1814], ["C", 0.8333, 0.6667, 0.1814], ["C", 0.8333, 0.1667, 0.1814], ["Si", 1.0, 0.5, 0.2234], ["Si", 0.1667, 0.8333, 0.2234], ["Si", 0.0, 0.0, 0.2234], ["Si", 0.1667, 0.3333, 0.2234], ["Si", 0.3333, 0.6667, 0.2234], ["Si", 0.3333, 0.1667, 0.2234], ["Si", 0.5, 0.5, 0.2234], ["Si", 0.6667, 0.8333, 0.2234], ["Si", 0.5, 1.0, 0.2234], ["Si", 0.6667, 0.3333, 0.2234], ["Si", 0.8333, 0.6667, 0.2234], ["Si", 0.8333, 0.1667, 0.2234], ["C", 0.1667, 0.6667, 0.2373], ["C", 0.3333, 0.0, 0.2373], ["C", 0.1667, 0.1667, 0.2373], ["C", 0.3333, 0.5, 0.2373], ["C", 0.5, 0.8333, 0.2373], ["C", 0.5, 0.3333, 0.2373], ["C", 0.6667, 0.6667, 0.2373], ["C", 0.8333, 0.0, 0.2373], ["C", 0.6667, 0.1667, 0.2373], ["C", 0.8333, 0.5, 0.2373], ["C", 0.0, 0.8333, 0.2373], ["C", 0.0, 0.3333, 0.2373], ["H", 0.1667, 0.6667, 0.2611], ["H", 0.3333, 0.0, 0.2611], ["H", 0.1667, 0.1667, 0.2611], ["H", 0.3333, 0.5, 0.2611], ["H", 0.5, 0.8333, 0.2611], ["H", 0.5, 0.3333, 0.2611], ["H", 0.6667, 0.6667, 0.2611], ["H", 0.8333, 0.0, 0.2611], ["H", 0.6667, 0.1667, 0.2611], ["H", 0.8333, 0.5, 0.2611], ["H", 0.0, 0.8333, 0.2611], ["H", 0.0, 0.3333, 0.2611], ["O", 0.5347, 0.3227, 0.9106], ["Ga", 0.6662, 0.0106, 0.9401], ["Ga", 0.0918, 0.6558, 0.771], ["Ga", 0.0108, 0.4334, 0.8253], ["Al", 0.37, 0.198, 0.9286], ["O", 0.3423, 0.1659, 0.7543], ["O", 0.0713, 0.9714, 0.7644], ["O", 0.3858, 0.1022, 0.8042], ["O", 0.9338, 0.5004, 0.7973], ["O", 0.9878, 0.4868, 0.6446], ["O", 0.5482, 0.1825, 0.8566], ["O", 0.1455, 0.3564, 0.8647], ["O", 0.7972, 0.9719, 0.7015], ["Al", 0.8885, 0.0123, 0.8408], ["Al", 0.1373, 0.8502, 0.6818], ["O", 0.2229, 0.21, 0.9148], ["Ga", 0.4731, 0.0072, 0.6802], ["O", 0.7281, 0.1869, 0.9142], ["Ga", 0.0512, 0.1856, 0.9416], ["Ga", 0.6579, 0.4878, 0.6656], ["O", 0.4617, 0.6551, 0.8615], ["Ga", 0.5842, 0.8815, 0.7806], ["O", 0.3048, 0.0121, 0.6926], ["O", 0.3362, 0.6653, 0.9632], ["O", 0.6214, 0.6431, 0.6992], ["O", 0.2906, 0.5519, 0.6964], ["O", 0.9536, 0.1142, 0.9061], ["Ga", 0.5689, 0.1712, 0.897], ["O", 0.6364, 0.6596, 0.9123], ["O", 0.3515, 0.4336, 0.7398], ["Al", 0.7722, 0.5166, 0.7822], ["Al", 0.4567, 0.2936, 0.7829], ["Ga", 0.9427, 0.615, 0.7111], ["O", 0.8443, 0.5143, 0.9156], ["O", 0.6542, 0.8358, 0.6455], ["Ga", 0.8172, 0.6829, 0.8437], ["O", 0.5033, 0.0123, 0.642], ["O", 0.1311, 0.8112, 0.7992], ["O", 0.6866, 0.524, 0.8652], ["Ga", 0.0907, 0.0705, 0.8897], ["Ga", 0.8208, 0.3194, 0.6735], ["O", 0.0123, 0.0115, 0.9631], ["Ga", 0.8231, 0.0039, 0.661], ["O", 0.8506, 0.6973, 0.9627], ["O", 0.062, 0.2362, 0.7501], ["O", 0.6944, 0.3396, 0.9637], ["Ga", 0.6302, 0.7833, 0.8837], ["Ga", 0.254, 0.9752, 0.7732], ["Al", 0.2401, 0.8782, 0.8984], ["O", 0.1801, 0.202, 0.7033], ["O", 0.8253, 0.1692, 0.6456], ["O", 0.9278, 0.4073, 0.862], ["O", 0.1622, 0.3438, 0.9641], ["Ga", 0.4024, 0.7106, 0.8287], ["O", 0.3363, 0.5414, 0.9165], ["O", 0.5238, 0.0106, 0.9634], ["O", 0.1545, 0.8355, 0.6445], ["Ga", 0.1658, 0.1419, 0.7422], ["Ga", 0.3262, 0.1984, 0.6819], ["O", 0.4751, 0.6776, 0.7941], ["O", 0.0117, 0.3903, 0.9149], ["Ga", 0.5507, 0.3579, 0.8462], ["O", 0.8064, 0.6465, 0.6452], ["O", 0.3806, 0.0473, 0.9113], ["O", 0.1675, 0.6892, 0.9061], ["O", 0.2952, 0.9052, 0.8586], ["Ga", 0.3314, 0.4673, 0.8802], ["O", 0.5063, 0.5245, 0.6458], ["Ga", 0.1785, 0.5451, 0.936], ["Ga", 0.8448, 0.3603, 0.9398], ["Ga", 0.9257, 0.1581, 0.7796], ["Ga", 0.9882, 0.5605, 0.8882], ["O", 0.7648, 0.8071, 0.7524], ["O", 0.4533, 0.8285, 0.6916], ["O", 0.6732, 0.3334, 0.645], ["O", 0.9642, 0.8013, 0.7006], ["O", 0.5091, 0.8594, 0.744], ["O", 0.1351, 0.6932, 0.6986], ["Ga", 0.1992, 0.2755, 0.832], ["Ga", 0.677, 0.5146, 0.9084], ["O", 0.0052, 0.3703, 0.6948], ["Ga", 0.5285, 0.4739, 0.7241], ["O", 0.1991, 0.6185, 0.8299], ["O", 0.7921, 0.4644, 0.6932], ["O", 0.6543, 0.1373, 0.6982], ["O", 0.325, 0.6566, 0.6436], ["Ga", 0.797, 0.8026, 0.7129], ["O", 0.978, 0.999, 0.6455], ["O", 0.7365, 0.073, 0.7656], ["O", 0.3263, 0.3542, 0.7982], ["O", 0.2397, 0.8259, 0.7496], ["O", 0.5061, 0.5134, 0.9636], ["O", 0.3411, 0.1748, 0.9653], ["O", 0.5003, 0.9112, 0.8183], ["O", 0.8745, 0.9826, 0.802], ["Ga", 0.4801, 0.6782, 0.67], ["O", 0.0809, 0.0771, 0.8485], ["O", 0.0147, 0.5039, 0.9636], ["O", 0.3272, 0.1736, 0.6433], ["O", 0.8413, 0.1282, 0.8557], ["O", 0.2059, 0.5708, 0.7576], ["O", 0.8213, 0.6891, 0.8028], ["O", 0.3757, 0.3431, 0.8573], ["Al", 0.8948, 0.8515, 0.7793], ["O", 0.1658, 0.3511, 0.6447], ["Ga", 0.3299, 0.5092, 0.7742], ["Ga", 0.0138, 0.8452, 0.9461], ["Al", 0.9503, 0.263, 0.8819], ["Ga", 0.5035, 0.6603, 0.9419], ["O", 0.7884, 0.8346, 0.8576], ["Ga", 0.1468, 0.7615, 0.8359], ["Ga", 0.1491, 0.4974, 0.6645], ["O", 0.1663, 0.8414, 0.9634], ["O", 0.8466, 0.1638, 0.9625], ["O", 0.6049, 0.4407, 0.7583], ["O", 0.9864, 0.6965, 0.8593], ["O", 0.6548, 0.8371, 0.9629], ["O", 0.914, 0.6131, 0.7519], ["Al", 0.4407, 0.0309, 0.8334], ["Ga", 0.3106, 0.731, 0.7225], ["O", 0.0828, 0.9027, 0.9067], ["Ga", 0.1602, 0.3691, 0.7156], ["Ga", 0.6698, 0.011, 0.7241], ["O", 0.502, 0.3545, 0.6926], ["O", 0.578, 0.88, 0.909], ["O", 0.6159, 0.3833, 0.8081], ["O", 0.0415, 0.2902, 0.8094]]}, "structure_after_r2scan": {"lattice_angstrom": [[9.228, 5.328, 0.0], [-9.228, 5.328, 0.0], [0.0, 0.0, 45.092]], "sites_fractional": [["Si", 0.9961, 0.4971, 0.6074], ["Si", 0.1624, 0.832, 0.6089], ["Si", 0.9964, 0.998, 0.609], ["Si", 0.1654, 0.332, 0.6082], ["Si", 0.3282, 0.6638, 0.6063], ["Si", 0.3296, 0.1652, 0.6077], ["Si", 0.4977, 0.5033, 0.6088], ["Si", 0.6608, 0.8303, 0.6073], ["Si", 0.4958, 0.9999, 0.6072], ["Si", 0.6667, 0.3317, 0.6082], ["Si", 0.8278, 0.6626, 0.6093], ["Si", 0.8303, 0.1667, 0.6077], ["C", 0.1624, 0.6651, 0.5942], ["C", 0.3291, 0.9983, 0.5938], ["C", 0.1625, 0.1645, 0.5942], ["C", 0.3316, 0.4988, 0.5935], ["C", 0.4958, 0.8317, 0.5938], ["C", 0.4996, 0.3351, 0.5954], ["C", 0.6641, 0.6665, 0.594], ["C", 0.8291, 0.9988, 0.5948], ["C", 0.6649, 0.1661, 0.5938], ["C", 0.8314, 0.4987, 0.594], ["C", 0.9955, 0.8311, 0.5951], ["C", 0.9973, 0.3311, 0.5939], ["Si", 0.1656, 0.6664, 0.5521], ["Si", 0.3321, 0.9993, 0.5521], ["Si", 0.1656, 0.166, 0.5523], ["Si", 0.3334, 0.4995, 0.5519], ["Si", 0.4992, 0.8328, 0.5519], ["Si", 0.5003, 0.3342, 0.5526], ["Si", 0.6662, 0.6666, 0.5522], ["Si", 0.8326, 0.9998, 0.5522], ["Si", 0.6667, 0.167, 0.552], ["Si", 0.8332, 0.4999, 0.5522], ["Si", 0.9992, 0.8329, 0.5527], ["Si", 0.9993, 0.3326, 0.552], ["C", 0.1667, 0.5, 0.5381], ["C", 0.3333, 0.8333, 0.5381], ["C", 0.1667, 1.0, 0.5381], ["C", 0.3333, 0.3333, 0.5381], ["C", 0.5, 0.6667, 0.5381], ["C", 0.5, 0.1667, 0.5381], ["C", 0.6667, 0.5, 0.5381], ["C", 0.8333, 0.8333, 0.5381], ["C", 0.6667, 1.0, 0.5381], ["C", 0.8333, 0.3333, 0.5381], ["C", 0.0, 0.6667, 0.5381], ["C", 0.0, 0.1667, 0.5381], ["Si", 0.1667, 0.5, 0.4961], ["Si", 0.3333, 0.8333, 0.4961], ["Si", 0.1667, 1.0, 0.4961], ["Si", 0.3333, 0.3333, 0.4961], ["Si", 0.5, 0.6667, 0.4961], ["Si", 0.5, 0.1667, 0.4961], ["Si", 0.6667, 0.5, 0.4961], ["Si", 0.8333, 0.8333, 0.4961], ["Si", 0.6667, 1.0, 0.4961], ["Si", 0.8333, 0.3333, 0.4961], ["Si", 0.0, 0.6667, 0.4961], ["Si", 0.0, 0.1667, 0.4961], ["C", 0.1667, 0.6667, 0.4821], ["C", 0.3333, 0.0, 0.4821], ["C", 0.1667, 0.1667, 0.4821], ["C", 0.3333, 0.5, 0.4821], ["C", 0.5, 0.8333, 0.4821], ["C", 0.5, 0.3333, 0.4821], ["C", 0.6667, 0.6667, 0.4821], ["C", 0.8333, 0.0, 0.4821], ["C", 0.6667, 0.1667, 0.4821], ["C", 0.8333, 0.5, 0.4821], ["C", 0.0, 0.8333, 0.4821], ["C", 0.0, 0.3333, 0.4821], ["Si", 0.1667, 0.6667, 0.4402], ["Si", 0.3333, 0.0, 0.4402], ["Si", 0.1667, 0.1667, 0.4402], ["Si", 0.3333, 0.5, 0.4402], ["Si", 0.5, 0.8333, 0.4402], ["Si", 0.5, 0.3333, 0.4402], ["Si", 0.6667, 0.6667, 0.4402], ["Si", 0.8333, 0.0, 0.4402], ["Si", 0.6667, 0.1667, 0.4402], ["Si", 0.8333, 0.5, 0.4402], ["Si", 0.0, 0.8333, 0.4402], ["Si", 0.0, 0.3333, 0.4402], ["C", 1.0, 0.5, 0.4264], ["C", 0.1667, 0.8333, 0.4264], ["C", 0.0, 0.0, 0.4264], ["C", 0.1667, 0.3333, 0.4264], ["C", 0.3333, 0.6667, 0.4264], ["C", 0.3333, 0.1667, 0.4264], ["C", 0.5, 0.5, 0.4264], ["C", 0.6667, 0.8333, 0.4264], ["C", 0.5, 1.0, 0.4264], ["C", 0.6667, 0.3333, 0.4264], ["C", 0.8333, 0.6667, 0.4264], ["C", 0.8333, 0.1667, 0.4264], ["Si", 1.0, 0.5, 0.3844], ["Si", 0.1667, 0.8333, 0.3844], ["Si", 0.0, 0.0, 0.3844], ["Si", 0.1667, 0.3333, 0.3844], ["Si", 0.3333, 0.6667, 0.3844], ["Si", 0.3333, 0.1667, 0.3844], ["Si", 0.5, 0.5, 0.3844], ["Si", 0.6667, 0.8333, 0.3844], ["Si", 0.5, 1.0, 0.3844], ["Si", 0.6667, 0.3333, 0.3844], ["Si", 0.8333, 0.6667, 0.3844], ["Si", 0.8333, 0.1667, 0.3844], ["C", 0.1667, 0.6667, 0.3704], ["C", 0.3333, 0.0, 0.3704], ["C", 0.1667, 0.1667, 0.3704], ["C", 0.3333, 0.5, 0.3704], ["C", 0.5, 0.8333, 0.3704], ["C", 0.5, 0.3333, 0.3704], ["C", 0.6667, 0.6667, 0.3704], ["C", 0.8333, 0.0, 0.3704], ["C", 0.6667, 0.1667, 0.3704], ["C", 0.8333, 0.5, 0.3704], ["C", 0.0, 0.8333, 0.3704], ["C", 0.0, 0.3333, 0.3704], ["H", 0.1667, 0.6667, 0.3467], ["H", 0.3333, 0.0, 0.3467], ["H", 0.1667, 0.1667, 0.3467], ["H", 0.3333, 0.5, 0.3467], ["H", 0.5, 0.8333, 0.3467], ["H", 0.5, 0.3333, 0.3467], ["H", 0.6667, 0.6667, 0.3467], ["H", 0.8333, 0.0, 0.3467], ["H", 0.6667, 0.1667, 0.3467], ["H", 0.8333, 0.5, 0.3467], ["H", 0.0, 0.8333, 0.3467], ["H", 0.0, 0.3333, 0.3467], ["Si", 0.0043, 0.5026, 0.0003], ["Si", 0.1711, 0.8359, 0.9994], ["Si", 0.0034, 0.0016, 0.001], ["Si", 0.1686, 0.336, 0.0004], ["Si", 0.3355, 0.6665, 0.9996], ["Si", 0.3377, 0.1679, 0.0004], ["Si", 0.5027, 0.4993, 0.9991], ["Si", 0.6655, 0.8305, 0.9999], ["Si", 0.505, 0.0017, 0.9988], ["Si", 0.6723, 0.3336, 0.9993], ["Si", 0.836, 0.6696, 0.999], ["Si", 0.8354, 0.1656, 0.0004], ["C", 0.1704, 0.6685, 0.0133], ["C", 0.3375, 0.0006, 0.0133], ["C", 0.169, 0.1689, 0.0137], ["C", 0.3356, 0.5004, 0.0136], ["C", 0.5008, 0.8329, 0.0135], ["C", 0.5049, 0.3346, 0.0133], ["C", 0.6687, 0.6666, 0.0134], ["C", 0.8342, 0.9985, 0.0133], ["C", 0.6702, 0.1668, 0.0139], ["C", 0.8371, 0.5031, 0.0132], ["C", 0.0033, 0.8353, 0.0137], ["C", 0.0008, 0.3335, 0.0139], ["Si", 0.1675, 0.6672, 0.0556], ["Si", 0.3344, 0.9998, 0.0554], ["Si", 0.167, 0.1671, 0.0558], ["Si", 0.3338, 0.5, 0.0556], ["Si", 0.4997, 0.833, 0.0556], ["Si", 0.5013, 0.3338, 0.0554], ["Si", 0.667, 0.6665, 0.0555], ["Si", 0.833, 0.9994, 0.0558], ["Si", 0.6671, 0.1666, 0.0557], ["Si", 0.8338, 0.5007, 0.0554], ["Si", 0.0005, 0.8336, 0.0557], ["Si", 0.9996, 0.3332, 0.0559], ["C", 0.1667, 0.5, 0.0697], ["C", 0.3333, 0.8333, 0.0697], ["C", 0.1667, 1.0, 0.0697], ["C", 0.3333, 0.3333, 0.0697], ["C", 0.5, 0.6667, 0.0697], ["C", 0.5, 0.1667, 0.0697], ["C", 0.6667, 0.5, 0.0697], ["C", 0.8333, 0.8333, 0.0697], ["C", 0.6667, 1.0, 0.0697], ["C", 0.8333, 0.3333, 0.0697], ["C", 0.0, 0.6667, 0.0697], ["C", 0.0, 0.1667, 0.0697], ["Si", 0.1667, 0.5, 0.1117], ["Si", 0.3333, 0.8333, 0.1117], ["Si", 0.1667, 1.0, 0.1117], ["Si", 0.3333, 0.3333, 0.1117], ["Si", 0.5, 0.6667, 0.1117], ["Si", 0.5, 0.1667, 0.1117], ["Si", 0.6667, 0.5, 0.1117], ["Si", 0.8333, 0.8333, 0.1117], ["Si", 0.6667, 1.0, 0.1117], ["Si", 0.8333, 0.3333, 0.1117], ["Si", 0.0, 0.6667, 0.1117], ["Si", 0.0, 0.1667, 0.1117], ["C", 0.1667, 0.6667, 0.1257], ["C", 0.3333, 0.0, 0.1257], ["C", 0.1667, 0.1667, 0.1257], ["C", 0.3333, 0.5, 0.1257], ["C", 0.5, 0.8333, 0.1257], ["C", 0.5, 0.3333, 0.1257], ["C", 0.6667, 0.6667, 0.1257], ["C", 0.8333, 0.0, 0.1257], ["C", 0.6667, 0.1667, 0.1257], ["C", 0.8333, 0.5, 0.1257], ["C", 0.0, 0.8333, 0.1257], ["C", 0.0, 0.3333, 0.1257], ["Si", 0.1667, 0.6667, 0.1675], ["Si", 0.3333, 0.0, 0.1675], ["Si", 0.1667, 0.1667, 0.1675], ["Si", 0.3333, 0.5, 0.1675], ["Si", 0.5, 0.8333, 0.1675], ["Si", 0.5, 0.3333, 0.1675], ["Si", 0.6667, 0.6667, 0.1675], ["Si", 0.8333, 0.0, 0.1675], ["Si", 0.6667, 0.1667, 0.1675], ["Si", 0.8333, 0.5, 0.1675], ["Si", 0.0, 0.8333, 0.1675], ["Si", 0.0, 0.3333, 0.1675], ["C", 1.0, 0.5, 0.1814], ["C", 0.1667, 0.8333, 0.1814], ["C", 0.0, 0.0, 0.1814], ["C", 0.1667, 0.3333, 0.1814], ["C", 0.3333, 0.6667, 0.1814], ["C", 0.3333, 0.1667, 0.1814], ["C", 0.5, 0.5, 0.1814], ["C", 0.6667, 0.8333, 0.1814], ["C", 0.5, 1.0, 0.1814], ["C", 0.6667, 0.3333, 0.1814], ["C", 0.8333, 0.6667, 0.1814], ["C", 0.8333, 0.1667, 0.1814], ["Si", 1.0, 0.5, 0.2234], ["Si", 0.1667, 0.8333, 0.2234], ["Si", 0.0, 0.0, 0.2234], ["Si", 0.1667, 0.3333, 0.2234], ["Si", 0.3333, 0.6667, 0.2234], ["Si", 0.3333, 0.1667, 0.2234], ["Si", 0.5, 0.5, 0.2234], ["Si", 0.6667, 0.8333, 0.2234], ["Si", 0.5, 1.0, 0.2234], ["Si", 0.6667, 0.3333, 0.2234], ["Si", 0.8333, 0.6667, 0.2234], ["Si", 0.8333, 0.1667, 0.2234], ["C", 0.1667, 0.6667, 0.2373], ["C", 0.3333, 0.0, 0.2373], ["C", 0.1667, 0.1667, 0.2373], ["C", 0.3333, 0.5, 0.2373], ["C", 0.5, 0.8333, 0.2373], ["C", 0.5, 0.3333, 0.2373], ["C", 0.6667, 0.6667, 0.2373], ["C", 0.8333, 0.0, 0.2373], ["C", 0.6667, 0.1667, 0.2373], ["C", 0.8333, 0.5, 0.2373], ["C", 0.0, 0.8333, 0.2373], ["C", 0.0, 0.3333, 0.2373], ["H", 0.1667, 0.6667, 0.2611], ["H", 0.3333, 0.0, 0.2611], ["H", 0.1667, 0.1667, 0.2611], ["H", 0.3333, 0.5, 0.2611], ["H", 0.5, 0.8333, 0.2611], ["H", 0.5, 0.3333, 0.2611], ["H", 0.6667, 0.6667, 0.2611], ["H", 0.8333, 0.0, 0.2611], ["H", 0.6667, 0.1667, 0.2611], ["H", 0.8333, 0.5, 0.2611], ["H", 0.0, 0.8333, 0.2611], ["H", 0.0, 0.3333, 0.2611], ["O", 0.522, 0.3031, 0.9108], ["Ga", 0.662, 0.9931, 0.9419], ["Ga", 0.0924, 0.5994, 0.7734], ["Ga", 0.0167, 0.402, 0.8278], ["Al", 0.354, 0.1818, 0.9284], ["O", 0.3437, 0.1403, 0.754], ["O", 0.0716, 0.9467, 0.7569], ["O", 0.3796, 0.0748, 0.8041], ["O", 0.9302, 0.4601, 0.7986], ["O", 0.9959, 0.4831, 0.6445], ["O", 0.5335, 0.1569, 0.8577], ["O", 0.1923, 0.4206, 0.8492], ["O", 0.7956, 0.9436, 0.7016], ["Al", 0.8887, 0.9991, 0.8397], ["Al", 0.1458, 0.8386, 0.682], ["O", 0.2046, 0.1922, 0.9155], ["Ga", 0.4793, 0.9985, 0.6808], ["O", 0.7218, 0.1745, 0.9119], ["Ga", 0.0414, 0.1777, 0.942], ["Ga", 0.6708, 0.4908, 0.6673], ["O", 0.4673, 0.6615, 0.8604], ["Ga", 0.5717, 0.8541, 0.7812], ["O", 0.3093, 0.0019, 0.6929], ["O", 0.3343, 0.6568, 0.9623], ["O", 0.6521, 0.6152, 0.7005], ["O", 0.3022, 0.5429, 0.6961], ["O", 0.9333, 0.0922, 0.9076], ["Ga", 0.55, 0.1484, 0.8982], ["O", 0.6259, 0.6446, 0.9108], ["O", 0.3705, 0.4183, 0.7391], ["Al", 0.7708, 0.4831, 0.7841], ["Al", 0.4579, 0.2631, 0.783], ["Ga", 0.9563, 0.6024, 0.7132], ["O", 0.8337, 0.4942, 0.9148], ["O", 0.655, 0.8319, 0.6451], ["Ga", 0.806, 0.657, 0.8446], ["O", 0.5028, 0.0059, 0.6424], ["O", 0.0836, 0.8336, 0.8029], ["O", 0.6741, 0.5004, 0.866], ["Ga", 0.0722, 0.0514, 0.8911], ["Ga", 0.8404, 0.3274, 0.6703], ["O", 0.007, 0.0045, 0.9631], ["Ga", 0.8247, 0.9943, 0.6615], ["O", 0.8453, 0.687, 0.9625], ["O", 0.0643, 0.2133, 0.7495], ["O", 0.6887, 0.3321, 0.9635], ["Ga", 0.6362, 0.7825, 0.883], ["Ga", 0.2414, 0.9498, 0.7735], ["Al", 0.2223, 0.8553, 0.8979], ["O", 0.1902, 0.1985, 0.7022], ["O", 0.8279, 0.1633, 0.6462], ["O", 0.9171, 0.3711, 0.8633], ["O", 0.1579, 0.34, 0.9634], ["Ga", 0.3826, 0.6899, 0.8276], ["O", 0.3286, 0.526, 0.9148], ["O", 0.5214, 0.0058, 0.9628], ["O", 0.1568, 0.8247, 0.6446], ["Ga", 0.1739, 0.1259, 0.7397], ["Ga", 0.3339, 0.19, 0.681], ["O", 0.4645, 0.6531, 0.7947], ["O", 0.9991, 0.3675, 0.9156], ["Ga", 0.54, 0.3345, 0.847], ["O", 0.8097, 0.6443, 0.6449], ["O", 0.3608, 0.0272, 0.9111], ["O", 0.1567, 0.6677, 0.9059], ["O", 0.2801, 0.8816, 0.858], ["Ga", 0.3413, 0.4755, 0.8769], ["O", 0.5071, 0.5244, 0.6462], ["Ga", 0.173, 0.5259, 0.9365], ["Ga", 0.843, 0.3558, 0.9415], ["Ga", 0.9238, 0.1194, 0.778], ["Ga", 0.9792, 0.5315, 0.8882], ["O", 0.7806, 0.7717, 0.7543], ["O", 0.4656, 0.8188, 0.6916], ["O", 0.6826, 0.335, 0.645], ["O", 0.976, 0.7843, 0.7008], ["O", 0.5026, 0.8165, 0.7438], ["O", 0.153, 0.6907, 0.7016], ["Ga", 0.2032, 0.266, 0.8306], ["Ga", 0.6658, 0.4968, 0.9092], ["O", 0.0178, 0.3667, 0.6943], ["Ga", 0.5471, 0.4503, 0.7248], ["O", 0.1865, 0.6279, 0.8194], ["O", 0.8083, 0.4576, 0.6933], ["O", 0.6501, 0.112, 0.7013], ["O", 0.322, 0.6527, 0.6432], ["Ga", 0.8126, 0.7849, 0.7149], ["O", 0.9797, 0.9951, 0.6453], ["O", 0.7306, 0.0301, 0.7653], ["O", 0.329, 0.3278, 0.7973], ["O", 0.2424, 0.7841, 0.7605], ["O", 0.5042, 0.5061, 0.9631], ["O", 0.3366, 0.1686, 0.9651], ["O", 0.493, 0.8903, 0.818], ["O", 0.8904, 0.9573, 0.8019], ["Ga", 0.48, 0.6741, 0.6665], ["O", 0.0784, 0.0816, 0.851], ["O", 0.0122, 0.4991, 0.9634], ["O", 0.3242, 0.1627, 0.6428], ["O", 0.809, 0.0838, 0.8571], ["O", 0.2017, 0.5227, 0.7544], ["O", 0.8048, 0.6466, 0.8041], ["O", 0.3696, 0.329, 0.8585], ["Al", 0.9175, 0.8203, 0.7814], ["O", 0.1702, 0.3428, 0.644], ["Ga", 0.3407, 0.4847, 0.7734], ["Ga", 0.0079, 0.8364, 0.9469], ["Al", 0.8741, 0.208, 0.8868], ["Ga", 0.4973, 0.6482, 0.9411], ["O", 0.7944, 0.8195, 0.8579], ["Ga", 0.125, 0.7551, 0.8336], ["Ga", 0.1575, 0.4866, 0.6638], ["O", 0.1631, 0.836, 0.9631], ["O", 0.8409, 0.1583, 0.9623], ["O", 0.6119, 0.4039, 0.7591], ["O", 0.9741, 0.6646, 0.8594], ["O", 0.6528, 0.8278, 0.9628], ["O", 0.9249, 0.5846, 0.754], ["Al", 0.4331, 0.0067, 0.8338], ["Ga", 0.3177, 0.7045, 0.7225], ["O", 0.0673, 0.8834, 0.9065], ["Ga", 0.1657, 0.361, 0.7168], ["Ga", 0.6579, 0.9715, 0.7229], ["O", 0.5123, 0.3374, 0.6919], ["O", 0.5795, 0.8721, 0.9093], ["O", 0.6093, 0.349, 0.8096], ["O", 0.0239, 0.246, 0.81]]}, "definitions": "The barrier for holes is the channel's valence edge less the insulator's, and that for electrons is the insulator's conduction edge less the channel's. By our own rule, the glass's valence edge passes over one filled level for every 20 anions, which in oxides usually puts it 0.2 to 0.7 eV under the highest, and with nitrogen can put it further. Its conduction edge passes over up to as many empty levels that are spread over fewer than ten atoms.", "run_times": ["r²SCAN and HSE06 on the channel's crystal (8 atoms): 8 s on 16 vCPUs (Intel Xeon).", "melt, quench and vibrations of the glass with PET-MAD, 6 runs (125 atoms): 2,249 to 2,821 s each on 4 vCPUs (AMD EPYC).", "r²SCAN relaxation of the glass in the DFT code, 6 runs (125 atoms): 115 to 425 s each on 16 vCPUs (AMD EPYC, Intel Xeon).", "levels of the glass in the DFT code, once with HSE06 and twice with dielectric-dependent PBE0, 6 runs (125 atoms): 427 to 849 s each on 16 vCPUs (AMD EPYC, Intel Xeon).", "melt and quench of the insulator on the channel with PET-MAD, 10 runs (295 atoms): 1,095 to 3,168 s each on 16 vCPUs (AMD EPYC, Intel Xeon).", "r²SCAN relaxation of the stack in the DFT code, 10 runs (391 atoms): 249 to 512 s each on 16 vCPUs (Intel Xeon)."]}